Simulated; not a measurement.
{"material": "amorphous Ge₆Sb₆Te₇₁Se₁₇", "family": "selector and phase-change alloys", "design": {"base": "Te", "second": "Sb", "second_percent": 6, "third": "Se", "third_percent": 17, "fourth": "Ge", "fourth_percent": 6}, "nominal_atomic_percent": {"Ge": 6.0, "Sb": 6.0, "Se": 17.0, "Te": 71.0}, "method": "One cell of this glass, which learned potentials quenched from the melt and DFT then relaxed. One cell's values scatter about the glass's. The melts were cooled under a load, which was chosen to bring six trial glasses near their measured densities. So fast a quench leaves more disorder than a real glass has, and the composition may really crystallise or unmix. VASP then calculated the cells in r²SCAN+rVV10 at one k-point, without spin. A cell counts as relaxed if no force is over 0.15 eV/Å. A learned potential proposes how the ions follow a strain or a field, and directions in which it slides are pinned. That can leave one cell's modulus a fifth too high. The moduli are Voigt's averages, an upper bound. Neighbours are counted within 0.4 Å of the sum of their covalent radii but not across four-membered rings, and their means are over the atoms. The mean bond length averages each kind of bond's median. The formation energy is from the elements' crystals and molecules, whose runs had their own cutoff and k-meshes, with no correction. The electrons' responses are plain r²SCAN's. The spectrum is of independent electrons on a finer mesh, with the empty bands raised by HSE06's shift. Tauc's line is fitted where α is 100,000 to 400,000 per cm. The index is at 1550 nm, from that spectrum alone. The index leaves out the defects' absorption, below the Tauc gap or under 0.25 eV in r²SCAN. A nearly gapless cell's index can be a fifth from the others'.", "check_against_measurements": {"summary": "Against measurements on chalcogenide films and glasses, this method's mean error, and its root-mean-square error in a change, were: density 3% low and 4% (32 cases, and 1 with no value); Young's modulus 14% low and 20% (32 cases); index 7% high and 11% (18 cases); dielectric constant κ 4% high and 24% (8 cases, and 2 with no value); Tauc gap 22% low and 29% (27 cases). Over amorphous materials of all sorts, they were 1% high and 2% for 50 bond lengths, and 1% high and 13% for 53 coordination numbers. Between like materials the Tauc gap did no better than predicting no change. There were too few cases to judge dielectric constant κ. No formation energy or thermal conductivity was compared.", "properties": {"density": {"bar": "met", "least_change_taken_as_resolved": "10%"}, "Young's modulus": {"bar": "missed, with an error in a change of 20%, against a bar of 13% and 44% for predicting no change", "least_change_taken_as_resolved": "22%"}, "refractive index": {"bar": "missed, with an error in a change of 11%, against a bar of 3.5% and 22% for predicting no change", "least_change_taken_as_resolved": "13%"}, "mean bond length": {"bar": "missed, with an error in a change of 2.7% among films, against a bar of 2% and 22% for predicting no change", "least_change_taken_as_resolved": "4%"}, "mean coordination number": {"bar": "missed, with an error in a change of 13% (15% among films), against a bar of 10% and 69% for predicting no change", "least_change_taken_as_resolved": "17%"}}, "failed": {"Tauc gap, between like materials": "an error in a change of 29%, against a bar of 9% and 24% for predicting no change"}}, "atoms_in_the_cell": {"Ge": 6, "Sb": 6, "Se": 17, "Te": 71}, "density_g_per_cm3": 5.527, "mean_coordination": 2.5, "mean_bond_length_angstrom": 2.768, "formation_energy_ev_per_atom": 0.062, "failures": ["It gave no elastic constants. The learned potential, which proposes the ions' moves, kept sliding into other minima."], "structure_from_the_learned_potential": {"cubic_cell_side_angstrom": 15.011, "positions_angstrom": {"Ge": [[0.057, 2.468, 5.373], [13.554, 9.266, 3.871], [14.995, 14.542, 11.099], [7.181, 14.02, 5.831], [9.496, 4.522, 8.813], [3.59, 13.131, 5.36]], "Sb": [[12.621, 8.385, 7.585], [9.32, 8.176, 7.88], [9.241, 11.013, 5.428], [2.399, 2.023, 11.621], [13.586, 3.921, 7.941], [4.082, 8.718, 12.113]], "Se": [[14.263, 4.694, 5.499], [11.07, 3.857, 10.432], [14.747, 5.82, 9.324], [13.02, 8.791, 1.585], [4.079, 12.723, 3.068], [0.196, 13.511, 9.021], [11.922, 8.052, 5.113], [10.705, 5.474, 6.925], [8.896, 13.819, 7.466], [3.493, 10.958, 6.359], [9.859, 10.317, 2.917], [8.43, 10.504, 8.623], [8.572, 2.567, 7.787], [0.415, 2.053, 7.678], [2.094, 14.358, 12.174], [6.925, 11.932, 4.774], [5.033, 14.531, 6.683]], "Te": [[13.129, 13.206, 12.42], [11.819, 8.722, 13.409], [13.267, 0.925, 4.223], [9.102, 5.983, 13.35], [6.52, 4.888, 3.298], [7.12, 1.262, 13.737], [9.445, 12.495, 14.498], [1.355, 14.173, 0.231], [0.336, 7.566, 7.419], [7.274, 13.814, 1.154], [10.943, 9.981, 11.118], [5.484, 0.767, 2.666], [10.249, 0.202, 14.165], [11.326, 12.171, 1.934], [10.481, 3.992, 4.767], [14.579, 2.101, 11.238], [2.494, 6.487, 12.925], [6.677, 5.297, 0.013], [11.572, 6.23, 11.606], [1.636, 11.154, 9.581], [12.962, 14.914, 14.668], [12.563, 6.296, 1.847], [2.906, 3.558, 0.208], [6.308, 9.479, 1.733], [8.065, 8.433, 5.365], [4.745, 7.182, 5.958], [7.895, 8.444, 12.681], [5.133, 11.502, 10.272], [13.711, 10.2, 10.406], [2.216, 10.797, 12.617], [7.296, 2.849, 11.467], [9.27, 5.586, 2.968], [11.025, 3.564, 14.28], [6.635, 5.179, 6.064], [3.54, 0.581, 9.533], [2.111, 9.775, 0.787], [10.927, 14.642, 10.733], [7.688, 6.377, 9.397], [4.7, 7.826, 0.234], [12.367, 0.475, 8.576], [12.175, 2.627, 1.792], [13.445, 4.88, 13.302], [8.664, 9.352, 0.194], [3.152, 4.572, 9.708], [1.338, 14.317, 5.696], [4.765, 5.058, 12.028], [0.296, 5.593, 2.259], [12.833, 11.184, 7.768], [3.598, 0.868, 0.216], [5.486, 13.9, 12.296], [3.103, 4.485, 3.202], [8.082, 0.765, 9.584], [11.084, 14.94, 5.997], [0.811, 8.043, 4.313], [4.675, 2.821, 8.281], [7.725, 1.159, 4.403], [8.316, 2.994, 0.614], [9.774, 14.595, 3.135], [7.642, 12.486, 11.004], [14.798, 11.436, 0.64], [14.731, 9.192, 13.065], [0.321, 13.219, 2.723], [14.925, 3.169, 0.737], [2.275, 1.708, 4.211], [5.844, 9.354, 8.623], [2.918, 10.314, 3.404], [2.592, 5.49, 5.872], [13.125, 11.796, 4.385], [3.139, 8.471, 9.383], [5.328, 12.431, 14.637], [0.824, 10.931, 6.764]]}}, "structure_relaxed_by_dft": {"cubic_cell_side_angstrom": 15.147, "positions_angstrom": {"Ge": [[0.09, 2.421, 5.249], [13.575, 9.16, 3.953], [14.999, 14.668, 11.504], [7.191, 14.203, 5.971], [9.589, 4.641, 8.87], [3.651, 13.394, 5.621]], "Sb": [[13.419, 8.054, 7.817], [9.796, 8.106, 7.947], [9.266, 11.133, 5.595], [1.866, 2.504, 11.643], [13.302, 3.968, 7.429], [4.04, 8.783, 12.349]], "Se": [[14.39, 4.611, 5.038], [11.204, 3.688, 10.331], [14.627, 5.701, 8.733], [12.795, 8.85, 1.694], [4.231, 13.216, 3.309], [0.498, 13.781, 9.454], [12.546, 7.533, 5.338], [10.652, 5.613, 6.999], [9.067, 14.045, 7.452], [3.503, 11.146, 6.407], [9.761, 10.381, 3.059], [8.7, 10.641, 8.791], [8.732, 2.654, 7.828], [0.032, 2.012, 7.585], [1.783, 0.032, 12.764], [6.965, 12.1, 4.906], [5.091, 14.671, 7.042]], "Te": [[13.286, 13.145, 12.736], [12.212, 8.399, 13.597], [13.482, 0.826, 4.011], [9.613, 5.987, 13.299], [6.894, 5.286, 3.051], [7.144, 1.17, 13.661], [9.636, 12.593, 14.816], [1.321, 13.823, 0.665], [0.995, 8.536, 6.832], [7.254, 14.134, 1.015], [11.114, 9.671, 11.345], [5.409, 0.981, 2.412], [10.407, 0.209, 14.52], [11.359, 12.148, 2.07], [10.69, 3.709, 4.041], [13.962, 1.915, 11.006], [2.12, 6.744, 13.041], [7.146, 5.316, 14.82], [12.029, 5.889, 11.424], [1.644, 11.336, 10.116], [13.106, 14.86, 14.953], [12.824, 6.318, 1.47], [2.792, 3.454, 14.947], [6.429, 9.698, 1.673], [8.236, 8.512, 5.6], [4.74, 7.023, 6.191], [8.09, 8.501, 12.769], [5.163, 11.285, 10.415], [13.84, 10.158, 10.528], [2.311, 11.053, 13.094], [7.165, 2.927, 11.486], [9.589, 5.979, 3.086], [11.062, 3.504, 14.362], [6.512, 4.97, 5.802], [3.415, 0.994, 9.955], [2.176, 9.72, 0.891], [10.742, 14.79, 10.786], [7.936, 6.586, 9.536], [4.692, 8.031, 0.342], [12.553, 0.352, 8.92], [12.316, 2.492, 2.005], [13.773, 4.491, 13.317], [8.795, 9.392, 0.114], [3.033, 4.995, 9.747], [1.322, 14.441, 5.876], [4.538, 5.431, 12.124], [0.451, 5.83, 1.867], [12.944, 11.167, 7.936], [3.508, 0.815, 0.303], [5.287, 14.017, 12.443], [3.036, 4.475, 3.439], [8.163, 0.964, 9.688], [11.14, 15.093, 5.882], [1.0, 8.488, 3.707], [4.357, 3.079, 8.335], [7.71, 1.159, 4.492], [8.417, 2.939, 0.421], [9.771, 14.639, 3.488], [7.454, 12.754, 11.136], [14.881, 11.399, 0.803], [14.945, 9.134, 13.3], [0.225, 12.921, 3.169], [0.11, 3.232, 0.735], [2.417, 1.763, 4.276], [6.394, 9.532, 8.68], [3.21, 10.704, 3.54], [2.363, 5.565, 5.879], [13.025, 11.602, 4.678], [3.144, 8.784, 9.577], [5.408, 12.53, 14.842], [0.677, 11.302, 7.134]]}}, "run_times": ["melt and quench on a learned NEP in LAMMPS, and an anneal on PET-MAD-S 1.6, 6 runs (100 atoms): 680 to 1,240 s each on 4 vCPUs (AMD EPYC, Intel Xeon).", "r²SCAN+rVV10 relaxation in VASP, 6 runs (100 atoms): 990 to 3,007 s each on 16 vCPUs (AMD EPYC, Intel Xeon).", "r²SCAN response to a field in VASP, 2 runs (100 atoms): 2,650 to 3,826 s each on 16 vCPUs (Intel Xeon).", "r²SCAN+rVV10 force constants in VASP, 2 runs (100 atoms): 867 to 903 s each on 16 vCPUs (AMD EPYC).", "r²SCAN+rVV10 elastic constants in VASP, 5 runs (100 atoms): 1,248 to 1,781 s each on 16 vCPUs (AMD EPYC, Intel Xeon).", "HSE06 levels in VASP, 4 runs (100 atoms): 188 to 515 s each on 16 vCPUs (AMD EPYC, Intel Xeon).", "r²SCAN optical spectrum in VASP, 4 runs (100 atoms): 382 to 958 s each on 16 vCPUs (AMD EPYC, Intel Xeon).", "r²SCAN response to a field in VASP, with no result, 2 runs: 142 to 153 s each on 16 vCPUs (AMD EPYC).", "r²SCAN+rVV10 elastic constants in VASP, with no result: 371 s on 16 vCPUs (AMD EPYC)."]}